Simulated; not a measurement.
{"formula": "RbMoO(PO4)Cl", "space_group": "P4/nmm", "property": "Bader charges", "method": {"name": "r²SCAN+U (U = 2.7 eV on Mo), with Bader's analysis of the density", "program": "our DFT code", "known_error": "In our tests on over 100 crystals, our DFT code's and VASP's mean charges of an element differed by 0.01 e in the median, and by about 0.3 e at most, in perchlorates, where our DFT code's match a calculation with all the electrons."}, "notes": ["Sites are numbered by element in the order of the structure's list, and are given only where an element's atoms differ by 0.05 e or more.", "A Bader charge is not an oxidation state: in a salt it's usually smaller, and in an alloy it also counts how the atoms share the space.", "Our own script averages the atoms' charges, and gives any maximum of the density on a bond between two like atoms of a non-metal or metalloid to those atoms.", "The remaining notes are on the crystal's structure and ground state.", "The gap in r²SCAN+U may be too narrow, but a U on Mo or W can also open a gap in a crystal that is really a metal.", "r²SCAN+U can choose the wrong magnetic order, or give one to a crystal that really has none.", "A U can give moments to a compound with one d electron that really has none, as it does the metal SrVO₃, and VO₂, whose ions really pair."], "values": {"mean_charges_e": {"Rb": 0.89, "Mo": 2.65, "P": 3.89, "O": -1.34, "Cl": -0.75}, "charges_of_unlike_sites_e": {"O1": -0.76, "O2": -1.48}, "mean_basin_volumes_Å3": {"Rb": 28.0, "Mo": 10.1, "P": 2.8, "O": 16.3, "Cl": 33.1}}, "structure": {"origin_choice": 2, "cell": {"a": 6.486, "c": 7.547}, "sites": [["Rb", "2a", 0.75, 0.25, 0], ["Mo", "2c", 0.25, 0.25, 0.4121], ["P", "2b", 0.75, 0.25, 0.5], ["O", "2c", 0.25, 0.25, 0.6321], ["O", "8i", 0.25, 0.5618, 0.3764], ["Cl", "2c", 0.25, 0.25, 0.0649]], "relaxed_in": "r²SCAN+U (U = 2.7 eV on Mo)", "starting_structure": "a calculated one from the Materials Project"}, "ground_state": {"method": "r²SCAN+U", "program": "our DFT code", "energy_above_hull_meV_per_atom": 0, "magnetic_order": "antiferromagnetic"}, "notes_on_the_results": {"notes": ["The basins leave out 2% of the cell, where the density is under 0.001 electrons per bohr³."]}, "run_times": {"this_property": ["Our DFT code, r²SCAN+U single point with Bader charges (36 atoms, 4×4×4 k-mesh, spin-polarised): 44 s on 16 vCPUs (AMD EPYC)."]}}